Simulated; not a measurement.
{"material": "Rh(111) on MoSi₂(001) (molybdenum disilicide structure)", "family": "metal films on ceramics with which they would react", "design": {"metal": "Rh(111)", "substrate": "MoSi2(001)"}, "interface": "Rh(111) on MoSi₂(001) (molybdenum disilicide structure)", "metal_structure": "fcc", "model": "A clean film on a clean face, at 0 K. It is strained to a common cell with at least six of its atoms to a layer, and never to a smaller one or a multiple of that, even where the two lattices match, so it usually meets the face at many different sites. The work of adhesion is the work to part them, or twice the metal's surface energy if that is less. The contact angle follows from it by the Young–Dupré equation.", "method": "r²SCAN+rVV10 with PAW at 450 eV, in the DFT code. The learned potential PET-MAD searched for the face's reconstruction and the film's placing, and DFT relaxed the lowest that it found, with the ceramic's lower half held and the film's outer layers rigid. There is no dipole correction. Each material's crystal and surface energy, and an insulator's band edges, were calculated once beforehand, and aren't among this design's timed runs.", "check_against_measurements": {"summary": "This method failed its check. On 45 pairs that would react, changes in the work of adhesion were 1.3 J/m² from those of liquid drops, mostly read at second hand, where 0.45 was allowed and predicting none gives 0.94. Under half of the large changes had the right sign. The drops' works were divided by 0.78, for temperature. A real drop lies on the products of its reaction, while this film lies on the unreacted crystal. The angle was not scored, and the height and any barrier are unchecked.", "properties": {}}, "known_limit": "The work to part is the strained film's, while the metal's surface energy is the unstrained one. The contact angle, the cap on the work of adhesion and any interface energy therefore mix the two, and may be biased where the strain changes the film's area by over 5%, as it does in this cell. The size of that bias wasn't calculated.", "work_of_adhesion_J_per_m2": 5.07, "work_to_part_J_per_m2": 5.07, "work_to_part_before_sides_relax_J_per_m2": 5.35, "work_to_part_by_PET_MAD_J_per_m2": 4.23, "given_back_as_sides_relax_J_per_m2": {"film": 0.25, "ceramic": 0.02}, "contact_angle_degrees": 26, "metal_surface_energy_J_per_m2": 2.67, "ceramic_surface_energy_mean_of_both_faces_J_per_m2": 2.74, "first_layer_above_highest_ceramic_atom_angstrom": 1.85, "first_layer_to_nearest_ceramic_atom": {"Rh–Si": {"least_angstrom": 2.29, "mean_angstrom": 2.31, "film_atoms": 14, "film_atoms_near_the_least": 14, "near_means_within_angstrom": 0.35}, "Rh–Mo": {"least_angstrom": 3.2, "mean_angstrom": 3.37, "film_atoms": 14, "film_atoms_near_the_least": 14, "near_means_within_angstrom": 0.35}}, "in_the_top_angstrom_of_a_cell_of_the_bare_face": "1 Si", "area_angstrom2": 81.8, "film_principal_strains": [-0.0256, -0.0356], "angle_as_laid_between_film_shortest_in_plane_bond_and_face_shortest_repeat_degrees": 15.3, "k_mesh": [6, 2, 1], "crystals": ["MoSi₂ is indexed in I4/mmm, with a = 3.197 Å, c = 7.811 Å, as DFT relaxed it. It started from the Crystallography Open Database's entry 1010282, which PET-MAD relaxed first."], "structure_relaxed_by_PET_MAD": {"cell_angstrom": [[3.197, 3.197, 0.0], [-12.787, 12.787, 0.0], [0.0, 0.0, 29.777]], "elements": ["Si", "Si", "Si", "Si", "Si", "Si", "Si", "Si", "Mo", "Mo", "Mo", "Mo", "Mo", "Mo", "Mo", "Mo", "Si", "Si", "Si", "Si", "Si", "Si", "Si", "Si", "Si", "Si", "Si", "Si", "Si", "Si", "Si", "Si", "Mo", "Mo", "Mo", "Mo", "Mo", "Mo", "Mo", "Mo", "Si", "Si", "Si", "Si", "Si", "Si", "Si", "Si", "Si", "Si", "Si", "Si", "Si", "Si", "Si", "Si", "Mo", "Mo", "Mo", "Mo", "Mo", "Mo", "Mo", "Mo", "Si", "Si", "Si", "Si", "Si", "Si", "Si", "Si", "Rh", "Rh", "Rh", "Rh", "Rh", "Rh", "Rh", "Rh", "Rh", "Rh", "Rh", "Rh", "Rh", "Rh", "Rh", "Rh", "Rh", "Rh", "Rh", "Rh", "Rh", "Rh", "Rh", "Rh", "Rh", "Rh", "Rh", "Rh", "Rh", "Rh", "Rh", "Rh", "Rh", "Rh", "Rh", "Rh", "Rh", "Rh", "Rh", "Rh", "Rh", "Rh", "Rh", "Rh", "Rh", "Rh", "Rh", "Rh", "Rh", "Rh", "Rh", "Rh", "Rh", "Rh", "Rh", "Rh"], "positions_angstrom": [[-7.992, 11.189, 5.5], [-11.188, 11.189, 5.5], [-4.795, 7.992, 5.5], [-7.992, 7.992, 5.5], [-1.598, 4.795, 5.5], [-4.795, 4.795, 5.5], [1.598, 1.599, 5.5], [-1.598, 1.599, 5.5], [-9.59, 9.59, 6.724], [-9.59, 12.787, 6.724], [-6.393, 6.394, 6.724], [-6.393, 9.59, 6.724], [-3.197, 3.197, 6.724], [-3.197, 6.394, 6.724], [0.0, 0.0, 6.724], [0.0, 3.197, 6.724], [-7.992, 11.189, 8.0], [-11.188, 11.189, 8.0], [-4.795, 7.992, 8.0], [-7.992, 7.992, 8.0], [-1.598, 4.795, 8.0], [-4.795, 4.795, 8.0], [1.599, 1.599, 8.0], [-1.598, 1.599, 8.0], [-9.59, 9.59, 9.302], [-9.59, 12.787, 9.302], [-6.393, 6.394, 9.302], [-6.393, 9.59, 9.302], [-3.196, 3.197, 9.302], [-3.196, 6.394, 9.302], [0.0, 0.0, 9.302], [0.0, 3.197, 9.302], [-7.992, 11.189, 10.603], [-11.188, 11.189, 10.603], [-4.795, 7.992, 10.603], [-7.992, 7.992, 10.603], [-1.598, 4.795, 10.603], [-4.795, 4.795, 10.603], [1.598, 1.598, 10.603], [-1.598, 1.598, 10.603], [-9.59, 9.594, 11.895], [-9.588, 12.79, 11.902], [-6.393, 6.393, 11.894], [-6.392, 9.594, 11.89], [-3.198, 3.198, 11.893], [-3.201, 6.391, 11.899], [0.002, -0.0, 11.895], [0.002, 3.199, 11.889], [-8.002, 11.198, 13.208], [-11.179, 11.198, 13.216], [-4.785, 7.986, 13.204], [-7.985, 7.997, 13.193], [-1.604, 4.807, 13.202], [-4.811, 4.78, 13.208], [1.605, 1.586, 13.208], [-1.593, 1.605, 13.192], [-9.593, 9.595, 14.473], [-9.584, 12.796, 14.493], [-6.392, 6.392, 14.47], [-6.384, 9.596, 14.456], [-3.198, 3.2, 14.468], [-3.215, 6.376, 14.484], [-12.785, 12.781, 14.473], [0.004, 3.208, 14.454], [-7.948, 11.115, 15.722], [-11.165, 11.201, 15.736], [-4.829, 8.043, 15.721], [-7.984, 8.016, 15.697], [-1.543, 4.76, 15.717], [-4.846, 4.741, 15.719], [-11.276, 14.424, 15.72], [-1.574, 1.61, 15.696], [1.177, 3.443, 17.473], [0.483, 0.927, 17.643], [-0.578, 5.335, 17.714], [-1.293, 2.844, 17.607], [-2.49, 7.085, 17.679], [-3.144, 4.603, 17.378], [-4.238, 8.997, 17.716], [-4.968, 6.432, 17.382], [-6.13, 10.752, 17.484], [-6.728, 8.282, 17.594], [-7.914, 12.645, 17.432], [-8.645, 10.06, 17.632], [-9.718, 14.444, 17.405], [-10.392, 11.971, 17.747], [-0.885, 1.392, 19.889], [1.636, 2.074, 19.842], [-2.69, 3.241, 19.887], [-0.178, 3.906, 19.892], [-4.528, 5.05, 19.825], [-2.018, 5.728, 19.908], [-6.337, 6.888, 19.887], [-3.849, 7.559, 19.909], [-8.185, 8.692, 19.885], [-5.672, 9.399, 19.891], [-10.01, 10.524, 19.904], [-7.504, 11.212, 19.847], [-11.84, 12.353, 19.904], [-9.305, 13.06, 19.88], [0.19, 2.461, 22.089], [-0.495, -0.051, 22.089], [-1.637, 4.287, 22.089], [-2.322, 1.776, 22.089], [-3.464, 6.114, 22.089], [-4.149, 3.602, 22.089], [-5.29, 7.941, 22.089], [-5.976, 5.429, 22.089], [-7.117, 9.768, 22.089], [-7.802, 7.256, 22.089], [-8.944, 11.594, 22.089], [-9.629, 9.082, 22.089], [-10.771, 13.421, 22.089], [-11.456, 10.909, 22.089], [1.255, 3.526, 24.276], [0.57, 1.015, 24.276], [-0.572, 5.353, 24.276], [-1.257, 2.841, 24.276], [-2.398, 7.18, 24.276], [-3.083, 4.668, 24.276], [-4.225, 9.006, 24.276], [-4.91, 6.495, 24.276], [-6.052, 10.833, 24.276], [-6.737, 8.321, 24.276], [-7.878, 12.66, 24.276], [-8.563, 10.148, 24.276], [-9.705, 14.486, 24.276], [-10.39, 11.975, 24.276]]}, "structure_relaxed_by_DFT": {"cell_angstrom": [[3.197, 3.197, 0.0], [-12.787, 12.787, 0.0], [0.0, 0.0, 29.777]], "elements": ["Si", "Si", "Si", "Si", "Si", "Si", "Si", "Si", "Mo", "Mo", "Mo", "Mo", "Mo", "Mo", "Mo", "Mo", "Si", "Si", "Si", "Si", "Si", "Si", "Si", "Si", "Si", "Si", "Si", "Si", "Si", "Si", "Si", "Si", "Mo", "Mo", "Mo", "Mo", "Mo", "Mo", "Mo", "Mo", "Si", "Si", "Si", "Si", "Si", "Si", "Si", "Si", "Si", "Si", "Si", "Si", "Si", "Si", "Si", "Si", "Mo", "Mo", "Mo", "Mo", "Mo", "Mo", "Mo", "Mo", "Si", "Si", "Si", "Si", "Si", "Si", "Si", "Si", "Rh", "Rh", "Rh", "Rh", "Rh", "Rh", "Rh", "Rh", "Rh", "Rh", "Rh", "Rh", "Rh", "Rh", "Rh", "Rh", "Rh", "Rh", "Rh", "Rh", "Rh", "Rh", "Rh", "Rh", "Rh", "Rh", "Rh", "Rh", "Rh", "Rh", "Rh", "Rh", "Rh", "Rh", "Rh", "Rh", "Rh", "Rh", "Rh", "Rh", "Rh", "Rh", "Rh", "Rh", "Rh", "Rh", "Rh", "Rh", "Rh", "Rh", "Rh", "Rh", "Rh", "Rh", "Rh", "Rh"], "positions_angstrom": [[-7.992, 11.189, 5.5], [-11.188, 11.189, 5.5], [-4.795, 7.992, 5.5], [-7.992, 7.992, 5.5], [-1.598, 4.795, 5.5], [-4.795, 4.795, 5.5], [1.598, 1.599, 5.5], [-1.598, 1.599, 5.5], [-9.59, 9.59, 6.724], [-9.59, 12.787, 6.724], [-6.393, 6.394, 6.724], [-6.393, 9.59, 6.724], [-3.197, 3.197, 6.724], [-3.197, 6.394, 6.724], [0.0, 0.0, 6.724], [0.0, 3.197, 6.724], [-7.992, 11.189, 8.0], [-11.188, 11.189, 8.0], [-4.795, 7.992, 8.0], [-7.992, 7.992, 8.0], [-1.598, 4.795, 8.0], [-4.795, 4.795, 8.0], [1.599, 1.599, 8.0], [-1.598, 1.599, 8.0], [-9.59, 9.59, 9.302], [-9.59, 12.787, 9.302], [-6.393, 6.394, 9.302], [-6.393, 9.59, 9.302], [-3.196, 3.197, 9.302], [-3.196, 6.394, 9.302], [0.0, 0.0, 9.302], [0.0, 3.197, 9.302], [-7.992, 11.189, 10.603], [-11.188, 11.189, 10.603], [-4.795, 7.992, 10.603], [-7.992, 7.992, 10.603], [-1.598, 4.795, 10.603], [-4.795, 4.795, 10.603], [1.598, 1.598, 10.603], [-1.598, 1.598, 10.603], [-9.588, 9.59, 11.908], [-9.589, 12.788, 11.913], [-6.391, 6.398, 11.903], [-6.39, 9.595, 11.901], [-3.192, 3.199, 11.903], [-3.197, 6.392, 11.904], [-0.001, 0.002, 11.908], [0.005, 3.201, 11.901], [-8.005, 11.198, 13.226], [-11.183, 11.195, 13.232], [-4.777, 7.994, 13.212], [-7.976, 8.0, 13.211], [-1.596, 4.812, 13.212], [-4.802, 4.788, 13.218], [1.607, 1.584, 13.226], [-1.59, 1.614, 13.21], [-9.588, 9.59, 14.497], [-9.584, 12.793, 14.513], [-6.378, 6.402, 14.486], [-6.37, 9.602, 14.481], [-3.187, 3.212, 14.485], [-3.203, 6.387, 14.486], [-12.788, 12.788, 14.496], [0.012, 3.22, 14.48], [-7.963, 11.106, 15.741], [-11.182, 11.191, 15.752], [-4.799, 8.034, 15.726], [-7.962, 8.021, 15.715], [-1.557, 4.791, 15.725], [-4.84, 4.746, 15.726], [-11.275, 14.41, 15.739], [-1.572, 1.631, 15.715], [1.139, 3.432, 17.468], [0.481, 0.915, 17.69], [-0.635, 5.289, 17.77], [-1.323, 2.779, 17.691], [-2.495, 7.082, 17.707], [-3.16, 4.56, 17.402], [-4.287, 8.942, 17.774], [-5.016, 6.419, 17.4], [-6.146, 10.716, 17.474], [-6.796, 8.254, 17.682], [-7.944, 12.607, 17.482], [-8.662, 10.058, 17.685], [-9.758, 14.418, 17.467], [-10.446, 11.919, 17.799], [-0.916, 1.363, 19.922], [1.609, 2.048, 19.877], [-2.73, 3.203, 19.922], [-0.212, 3.875, 19.938], [-4.556, 5.02, 19.865], [-2.05, 5.696, 19.94], [-6.373, 6.847, 19.921], [-3.88, 7.526, 19.941], [-8.213, 8.661, 19.921], [-5.702, 9.364, 19.938], [-10.038, 10.498, 19.953], [-7.528, 11.185, 19.878], [-11.865, 12.326, 19.953], [-9.339, 13.025, 19.891], [0.159, 2.429, 22.128], [-0.526, -0.082, 22.128], [-1.667, 4.256, 22.128], [-2.352, 1.744, 22.128], [-3.494, 6.083, 22.128], [-4.179, 3.571, 22.128], [-5.321, 7.909, 22.128], [-6.006, 5.398, 22.128], [-7.147, 9.736, 22.128], [-7.832, 7.224, 22.128], [-8.974, 11.563, 22.128], [-9.659, 9.051, 22.128], [-10.801, 13.389, 22.128], [-11.486, 10.878, 22.128], [1.225, 3.495, 24.316], [0.54, 0.983, 24.316], [-0.602, 5.322, 24.316], [-1.287, 2.81, 24.316], [-2.428, 7.148, 24.316], [-3.114, 4.636, 24.316], [-4.255, 8.975, 24.316], [-4.94, 6.463, 24.316], [-6.082, 10.802, 24.316], [-6.767, 8.29, 24.316], [-7.908, 12.628, 24.316], [-8.594, 10.117, 24.316], [-9.735, 14.455, 24.316], [-10.42, 11.943, 24.316]]}, "notes_on_the_results": {"warnings": ["By PET-MAD's energies of known phases, these two would react, by 0.44 eV an atom. This is their contact before any new phase has grown."]}, "run_times": ["search of a film's placings with PET-MAD (128 atoms): 89 s on 16 vCPUs (AMD EPYC).", "r²SCAN+rVV10 relaxation of a slab, 5 runs (56 to 128 atoms): 54 to 879 s each on 16 vCPUs (AMD EPYC, Intel Xeon)."]}